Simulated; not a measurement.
{"material": "amorphous Ho₀.₉Zr₀.₁O₁.₁₃N₀.₂₈ on GaN", "family": "amorphous insulators on GaN and silicon carbide", "design": {"channel": "GaN", "host": "Ho", "guest": "Zr", "share": 0.1, "nitrogen": 0.2}, "what": "one periodic stack of amorphous Ho₀.₉Zr₀.₁O₁.₁₃N₀.₂₈ and GaN(0001), with two interfaces", "formula": "Ga120Ho40Zr4H18N134O56", "method": "Quenched from the melt with the learned potential PET-MAD, and partly relaxed in r²SCAN (our DFT code) with the channel's inner planes held. The barriers use this stack's line-up, HSE06 edges for the channel, and dielectric-dependent PBE0 edges for the vibrating glass. The channel is two mirrored halves, whose backs are capped with hydrogen and face each other across a gap.", "check_against_measurements": {"summary": "Barriers for holes were compared with 18 photoemission values from three groups, mostly of simple oxides on GaN. A change of insulator within one group's values was 0.63 eV off, against 1.03 eV for predicting no change, but among the metal oxides alone it was hardly better than predicting no change. Barriers for electrons failed the same check (1.6 eV off, no better than no change), and oxynitrides, the interface's own dipole and the other properties are unchecked.", "properties": {"barrier for holes": {"bar": "missed, with an error in a change of 0.63 eV, where 0.5 was allowed and predicting no change gives 1.03", "least_change_taken_as_resolved": "0.65 eV"}}, "failed": {"barrier for electrons": "an error in a change of 1.63 eV, against a bar of 0.50 and 1.60 for predicting no change"}}, "known_limit": "Against 12 measured cases on GaN and SiC, ten of this method's conduction edges were within about 0.8 eV, as often high as low. MgO's was about 3 eV too low, and that of an oxide of Al and Ti 1.5 eV too high. So a change in the barrier for electrons between insulators was no better than predicting none. Where our DFT code holds a lanthanide's 4f shell in the core, it uses pslibrary's PAW files with an added f projector. That projector was set by agreement with VASP, so a repeat in VASP isn't wholly independent.", "caveats": ["The learned potential treated Ho as Y. DFT has Ho with its 4f shell in the core, so the edges leave out any 4f levels.", "By our own rule, a cell is partly crystallised if its cations' strongest Bragg peak is over half a perfect crystal's. Glassy ones have 0.15 to 0.4 of it, and some lie between.", "The hybrid's gaps of these glasses can miss those of real films by about 2 eV either way. Silica's is 9.9 eV against a measured 8.9 (Afanas'ev and Stesmans, 2000), and MgO's barriers on GaN are 2.3 eV for holes and 0.1 for electrons, against a measured 1.2 and 2.8 (Supardan and colleagues, 2019)."], "quench_ps": 13.8, "partly_crystallised": false, "strongest_bragg_peak_of_the_cations": 0.299, "barriers_ev": {"electrons": 1.171, "holes": -0.291}, "r2scan_gap_at_one_k_point_ev": 0.164, "largest_force_left_ev_angstrom": 0.359, "structure_from_learned_potential": {"lattice_angstrom": [[9.567, 5.524, 0.0], [-9.567, 5.524, 0.0], [0.0, 0.0, 46.883]], "sites_fractional": [["Ga", 0.9982, 0.5012, 0.5992], ["Ga", 0.1687, 0.8352, 0.5909], ["Ga", 0.9958, 0.9981, 0.59], ["Ga", 0.1628, 0.3393, 0.5927], ["Ga", 0.341, 0.6718, 0.6008], ["Ga", 0.3312, 0.1679, 0.6011], ["Ga", 0.5011, 0.506, 0.5889], ["Ga", 0.6689, 0.8381, 0.6051], ["Ga", 0.4974, 0.9987, 0.5999], ["Ga", 0.6601, 0.3341, 0.5976], ["Ga", 0.8325, 0.667, 0.6036], ["Ga", 0.8325, 0.1671, 0.5981], ["N", 0.1695, 0.6672, 0.586], ["N", 0.3336, 0.0051, 0.5847], ["N", 0.1652, 0.1667, 0.5846], ["N", 0.3344, 0.5069, 0.5829], ["N", 0.5041, 0.8363, 0.5862], ["N", 0.4932, 0.3328, 0.584], ["N", 0.671, 0.6739, 0.5861], ["N", 0.8291, 0.9979, 0.5848], ["N", 0.6622, 0.1664, 0.5855], ["N", 0.8309, 0.5025, 0.586], ["N", 0.9985, 0.8311, 0.5846], ["N", 0.993, 0.3359, 0.5829], ["Ga", 0.1671, 0.6641, 0.5427], ["Ga", 0.3361, 0.0025, 0.5424], ["Ga", 0.1687, 0.1676, 0.5419], ["Ga", 0.3328, 0.5022, 0.5411], ["Ga", 0.5013, 0.8338, 0.5443], ["Ga", 0.4997, 0.3316, 0.5418], ["Ga", 0.6709, 0.6716, 0.5432], ["Ga", 0.8296, 0.9995, 0.5425], ["Ga", 0.6657, 0.1662, 0.5434], ["Ga", 0.8331, 0.5006, 0.5439], ["Ga", 0.9982, 0.8308, 0.5415], ["Ga", 0.9971, 0.3334, 0.542], ["N", 0.0, 0.5, 0.5294], ["N", 0.1667, 0.8333, 0.5294], ["N", 0.0, 0.0, 0.5294], ["N", 0.1667, 0.3333, 0.5294], ["N", 0.3333, 0.6667, 0.5294], ["N", 0.3333, 0.1667, 0.5294], ["N", 0.5, 0.5, 0.5294], ["N", 0.6667, 0.8333, 0.5294], ["N", 0.5, 0.0, 0.5294], ["N", 0.6667, 0.3333, 0.5294], ["N", 0.8333, 0.6667, 0.5294], ["N", 0.8333, 0.1667, 0.5294], ["Ga", 0.0, 0.5, 0.4877], ["Ga", 0.1667, 0.8333, 0.4877], ["Ga", 0.0, 0.0, 0.4877], ["Ga", 0.1667, 0.3333, 0.4877], ["Ga", 0.3333, 0.6667, 0.4877], ["Ga", 0.3333, 0.1667, 0.4877], ["Ga", 0.5, 0.5, 0.4877], ["Ga", 0.6667, 0.8333, 0.4877], ["Ga", 0.5, 0.0, 0.4877], ["Ga", 0.6667, 0.3333, 0.4877], ["Ga", 0.8333, 0.6667, 0.4877], ["Ga", 0.8333, 0.1667, 0.4877], ["N", 0.1667, 0.6667, 0.474], ["N", 0.3333, 1.0, 0.474], ["N", 0.1667, 0.1667, 0.474], ["N", 0.3333, 0.5, 0.474], ["N", 0.5, 0.8333, 0.474], ["N", 0.5, 0.3333, 0.474], ["N", 0.6667, 0.6667, 0.474], ["N", 0.8333, 1.0, 0.474], ["N", 0.6667, 0.1667, 0.474], ["N", 0.8333, 0.5, 0.474], ["N", 0.0, 0.8333, 0.474], ["N", 1.0, 0.3333, 0.474], ["Ga", 0.1667, 0.6667, 0.4323], ["Ga", 0.3333, 1.0, 0.4323], ["Ga", 0.1667, 0.1667, 0.4323], ["Ga", 0.3333, 0.5, 0.4323], ["Ga", 0.5, 0.8333, 0.4323], ["Ga", 0.5, 0.3333, 0.4323], ["Ga", 0.6667, 0.6667, 0.4323], ["Ga", 0.8333, 1.0, 0.4323], ["Ga", 0.6667, 0.1667, 0.4323], ["Ga", 0.8333, 0.5, 0.4323], ["Ga", 0.0, 0.8333, 0.4323], ["Ga", 1.0, 0.3333, 0.4323], ["N", 0.0, 0.5, 0.4186], ["N", 0.1667, 0.8333, 0.4186], ["N", 0.0, 0.0, 0.4186], ["N", 0.1667, 0.3333, 0.4186], ["N", 0.3333, 0.6667, 0.4186], ["N", 0.3333, 0.1667, 0.4186], ["N", 0.5, 0.5, 0.4186], ["N", 0.6667, 0.8333, 0.4186], ["N", 0.5, 0.0, 0.4186], ["N", 0.6667, 0.3333, 0.4186], ["N", 0.8333, 0.6667, 0.4186], ["N", 0.8333, 0.1667, 0.4186], ["Ga", 0.0, 0.5, 0.3769], ["Ga", 0.1667, 0.8333, 0.3769], ["Ga", 0.0, 0.0, 0.3769], ["Ga", 0.1667, 0.3333, 0.3769], ["Ga", 0.3333, 0.6667, 0.3769], ["Ga", 0.3333, 0.1667, 0.3769], ["Ga", 0.5, 0.5, 0.3769], ["Ga", 0.6667, 0.8333, 0.3769], ["Ga", 0.5, 0.0, 0.3769], ["Ga", 0.6667, 0.3333, 0.3769], ["Ga", 0.8333, 0.6667, 0.3769], ["Ga", 0.8333, 0.1667, 0.3769], ["N", 0.1667, 0.6667, 0.3632], ["N", 0.3333, 1.0, 0.3632], ["N", 0.1667, 0.1667, 0.3632], ["N", 0.3333, 0.5, 0.3632], ["N", 0.5, 0.8333, 0.3632], ["N", 0.5, 0.3333, 0.3632], ["N", 0.6667, 0.6667, 0.3632], ["N", 0.8333, 1.0, 0.3632], ["N", 0.6667, 0.1667, 0.3632], ["N", 0.8333, 0.5, 0.3632], ["N", 0.0, 0.8333, 0.3632], ["N", 1.0, 0.3333, 0.3632], ["H", 0.3333, 1.0, 0.3415], ["H", 0.1667, 0.1667, 0.3415], ["H", 0.3333, 0.5, 0.3415], ["H", 0.5, 0.8333, 0.3415], ["H", 0.6667, 0.6667, 0.3415], ["H", 0.6667, 0.1667, 0.3415], ["H", 0.8333, 0.5, 0.3415], ["H", 0.0, 0.8333, 0.3415], ["H", 1.0, 0.3333, 0.3415], ["Ga", 0.0097, 0.4972, 0.9974], ["Ga", 0.1598, 0.8352, 0.0023], ["Ga", 0.0057, 0.0029, 0.0085], ["Ga", 0.1522, 0.3131, 0.0034], ["Ga", 0.3388, 0.6786, 0.9988], ["Ga", 0.3521, 0.1692, 0.9983], ["Ga", 0.4851, 0.4982, 0.9952], ["Ga", 0.6737, 0.8279, 0.996], ["Ga", 0.5005, 0.998, 0.0097], ["Ga", 0.6725, 0.3605, 0.9959], ["Ga", 0.8159, 0.6424, 0.9982], ["Ga", 0.8202, 0.1729, 0.0007], ["N", 0.1697, 0.6716, 0.013], ["N", 0.3318, 0.9973, 0.0152], ["N", 0.1808, 0.1617, 0.016], ["N", 0.3212, 0.4979, 0.0115], ["N", 0.5122, 0.835, 0.0144], ["N", 0.5022, 0.3438, 0.0123], ["N", 0.6574, 0.6578, 0.0122], ["N", 0.8344, 0.0045, 0.0118], ["N", 0.6582, 0.1783, 0.0138], ["N", 0.8449, 0.4991, 0.0144], ["N", 0.9848, 0.8234, 0.0135], ["N", 0.9928, 0.3271, 0.0149], ["Ga", 0.1666, 0.6659, 0.055], ["Ga", 0.3313, 0.0005, 0.0569], ["Ga", 0.1706, 0.1679, 0.0573], ["Ga", 0.3336, 0.5004, 0.0544], ["Ga", 0.5013, 0.8305, 0.0564], ["Ga", 0.5013, 0.3359, 0.0543], ["Ga", 0.6651, 0.6647, 0.0542], ["Ga", 0.8307, 1.0, 0.0555], ["Ga", 0.668, 0.1716, 0.0563], ["Ga", 0.8351, 0.4995, 0.0553], ["Ga", 0.9969, 0.8291, 0.0563], ["Ga", 0.9989, 0.3337, 0.056], ["N", 0.0, 0.5, 0.069], ["N", 0.1667, 0.8333, 0.069], ["N", 0.0, 0.0, 0.069], ["N", 0.1667, 0.3333, 0.069], ["N", 0.3333, 0.6667, 0.069], ["N", 0.3333, 0.1667, 0.069], ["N", 0.5, 0.5, 0.069], ["N", 0.6667, 0.8333, 0.069], ["N", 0.5, 0.0, 0.069], ["N", 0.6667, 0.3333, 0.069], ["N", 0.8333, 0.6667, 0.069], ["N", 0.8333, 0.1667, 0.069], ["Ga", 0.0, 0.5, 0.1108], ["Ga", 0.1667, 0.8333, 0.1108], ["Ga", 0.0, 0.0, 0.1108], ["Ga", 0.1667, 0.3333, 0.1108], ["Ga", 0.3333, 0.6667, 0.1108], ["Ga", 0.3333, 0.1667, 0.1108], ["Ga", 0.5, 0.5, 0.1108], ["Ga", 0.6667, 0.8333, 0.1108], ["Ga", 0.5, 0.0, 0.1108], ["Ga", 0.6667, 0.3333, 0.1108], ["Ga", 0.8333, 0.6667, 0.1108], ["Ga", 0.8333, 0.1667, 0.1108], ["N", 0.1667, 0.6667, 0.1244], ["N", 0.3333, 1.0, 0.1244], ["N", 0.1667, 0.1667, 0.1244], ["N", 0.3333, 0.5, 0.1244], ["N", 0.5, 0.8333, 0.1244], ["N", 0.5, 0.3333, 0.1244], ["N", 0.6667, 0.6667, 0.1244], ["N", 0.8333, 1.0, 0.1244], ["N", 0.6667, 0.1667, 0.1244], ["N", 0.8333, 0.5, 0.1244], ["N", 0.0, 0.8333, 0.1244], ["N", 1.0, 0.3333, 0.1244], ["Ga", 0.1667, 0.6667, 0.1662], ["Ga", 0.3333, 1.0, 0.1662], ["Ga", 0.1667, 0.1667, 0.1662], ["Ga", 0.3333, 0.5, 0.1662], ["Ga", 0.5, 0.8333, 0.1662], ["Ga", 0.5, 0.3333, 0.1662], ["Ga", 0.6667, 0.6667, 0.1662], ["Ga", 0.8333, 1.0, 0.1662], ["Ga", 0.6667, 0.1667, 0.1662], ["Ga", 0.8333, 0.5, 0.1662], ["Ga", 0.0, 0.8333, 0.1662], ["Ga", 1.0, 0.3333, 0.1662], ["N", 0.0, 0.5, 0.1798], ["N", 0.1667, 0.8333, 0.1798], ["N", 0.0, 0.0, 0.1798], ["N", 0.1667, 0.3333, 0.1798], ["N", 0.3333, 0.6667, 0.1798], ["N", 0.3333, 0.1667, 0.1798], ["N", 0.5, 0.5, 0.1798], ["N", 0.6667, 0.8333, 0.1798], ["N", 0.5, 0.0, 0.1798], ["N", 0.6667, 0.3333, 0.1798], ["N", 0.8333, 0.6667, 0.1798], ["N", 0.8333, 0.1667, 0.1798], ["Ga", 0.0, 0.5, 0.2216], ["Ga", 0.1667, 0.8333, 0.2216], ["Ga", 0.0, 0.0, 0.2216], ["Ga", 0.1667, 0.3333, 0.2216], ["Ga", 0.3333, 0.6667, 0.2216], ["Ga", 0.3333, 0.1667, 0.2216], ["Ga", 0.5, 0.5, 0.2216], ["Ga", 0.6667, 0.8333, 0.2216], ["Ga", 0.5, 0.0, 0.2216], ["Ga", 0.6667, 0.3333, 0.2216], ["Ga", 0.8333, 0.6667, 0.2216], ["Ga", 0.8333, 0.1667, 0.2216], ["N", 0.1667, 0.6667, 0.2352], ["N", 0.3333, 1.0, 0.2352], ["N", 0.1667, 0.1667, 0.2352], ["N", 0.3333, 0.5, 0.2352], ["N", 0.5, 0.8333, 0.2352], ["N", 0.5, 0.3333, 0.2352], ["N", 0.6667, 0.6667, 0.2352], ["N", 0.8333, 1.0, 0.2352], ["N", 0.6667, 0.1667, 0.2352], ["N", 0.8333, 0.5, 0.2352], ["N", 0.0, 0.8333, 0.2352], ["N", 1.0, 0.3333, 0.2352], ["H", 0.3333, 1.0, 0.257], ["H", 0.1667, 0.1667, 0.257], ["H", 0.3333, 0.5, 0.257], ["H", 0.5, 0.8333, 0.257], ["H", 0.6667, 0.6667, 0.257], ["H", 0.6667, 0.1667, 0.257], ["H", 0.8333, 0.5, 0.257], ["H", 0.0, 0.8333, 0.257], ["H", 1.0, 0.3333, 0.257], ["O", 0.455, 0.9759, 0.6386], ["N", 0.9165, 0.751, 0.7094], ["O", 0.6794, 0.7794, 0.826], ["O", 0.1623, 0.3565, 0.6304], ["O", 0.7542, 0.1402, 0.9623], ["N", 0.2957, 0.9391, 0.9118], ["Ho", 0.8022, 0.3239, 0.6571], ["Ho", 0.8696, 0.4228, 0.9291], ["N", 0.0484, 0.1298, 0.8038], ["Ho", 0.8181, 0.0721, 0.6804], ["O", 0.8269, 0.1487, 0.7252], ["N", 0.7132, 0.8206, 0.9565], ["Ho", 0.184, 0.3873, 0.9398], ["O", 0.1498, 0.0377, 0.8602], ["N", 0.7341, 0.502, 0.9611], ["N", 0.4216, 0.2048, 0.8111], ["O", 0.6335, 0.008, 0.7705], ["Ho", 0.8848, 0.0494, 0.9493], ["O", 0.9937, 0.3043, 0.6821], ["Ho", 0.5537, 0.4391, 0.7908], ["Ho", 0.9128, 0.9239, 0.8291], ["O", 0.8892, 0.0867, 0.8574], ["O", 0.7254, 0.4957, 0.8256], ["Ho", 0.5066, 0.3731, 0.9252], ["Ho", 0.1693, 0.7558, 0.8138], ["Ho", 0.4131, 0.8994, 0.8729], ["O", 0.1693, 0.3337, 0.8608], ["Ho", 0.9974, 0.2708, 0.8261], ["N", 0.8504, 0.694, 0.6425], ["N", 0.4085, 0.1646, 0.9593], ["Ho", 0.1002, 0.9786, 0.7106], ["O", 0.3846, 0.7622, 0.9618], ["O", 0.171, 0.9127, 0.7496], ["Zr", 0.1843, 0.5229, 0.7744], ["O", 0.6499, 0.2553, 0.9153], ["O", 0.1738, 0.6582, 0.6912], ["O", 0.3549, 0.6651, 0.64], ["O", 0.2988, 0.3796, 0.6791], ["O", 0.6764, 0.86, 0.7015], ["Ho", 0.9913, 0.662, 0.6733], ["Ho", 0.6497, 0.6124, 0.8578], ["Ho", 0.9378, 0.1103, 0.7619], ["O", 0.6197, 0.5816, 0.6877], ["Zr", 0.2258, 0.0392, 0.9369], ["O", 0.1458, 0.8649, 0.964], ["Ho", 0.5399, 0.0705, 0.9406], ["O", 0.0038, 0.9551, 0.9214], ["Ho", 0.339, 0.2757, 0.8466], ["O", 0.1734, 0.537, 0.8197], ["N", 0.0544, 0.4875, 0.9586], ["O", 0.0831, 0.2066, 0.9689], ["O", 0.9755, 0.651, 0.9162], ["O", 0.463, 0.8812, 0.7215], ["Ho", 0.1436, 0.1945, 0.6555], ["Ho", 0.0705, 0.1395, 0.8875], ["O", 0.6288, 0.3284, 0.6369], ["Ho", 0.0695, 0.8312, 0.8829], ["Ho", 0.6153, 0.1178, 0.7327], ["O", 0.7826, 0.2677, 0.8181], ["Ho", 0.5007, 0.8402, 0.6692], ["O", 0.0509, 0.8597, 0.8039], ["Zr", 0.7766, 0.7725, 0.674], ["O", 0.5045, 0.4777, 0.747], ["N", 0.3284, 0.1781, 0.6412], ["O", 0.1722, 0.7356, 0.8606], ["O", 0.5263, 0.3744, 0.8747], ["Ho", 0.6964, 0.3379, 0.8566], ["O", 0.8185, 0.8789, 0.7626], ["Ho", 0.8146, 0.7091, 0.9331], ["O", 0.9888, 0.3368, 0.7754], ["Ho", 0.2156, 0.0843, 0.7816], ["O", 0.4233, 0.4872, 0.9557], ["N", 0.4764, 0.2041, 0.7809], ["O", 0.9732, 0.0032, 0.6755], ["Ho", 0.3096, 0.3638, 0.7254], ["N", 0.0839, 0.629, 0.7695], ["O", 0.8365, 0.1673, 0.6366], ["Ho", 0.462, 0.7031, 0.8195], ["O", 0.1936, 0.4748, 0.7324], ["O", 0.5878, 0.1005, 0.8577], ["O", 0.8887, 0.3733, 0.8792], ["O", 0.3933, 0.8749, 0.821], ["O", 0.7647, 0.562, 0.7673], ["Ho", 0.9361, 0.7667, 0.761], ["O", 0.6273, 0.1132, 0.6826], ["Ho", 0.2457, 0.7838, 0.7292], ["Ho", 0.1852, 0.7113, 0.9396], ["O", 0.001, 0.5078, 0.639], ["O", 0.2617, 0.5811, 0.914], ["O", 0.9565, 0.2105, 0.916], ["O", 0.8519, 0.4621, 0.6936], ["O", 0.397, 0.6756, 0.7734], ["Ho", 0.5015, 0.4149, 0.6593], ["O", 0.5073, 0.2861, 0.6941], ["O", 0.264, 0.2391, 0.9162], ["O", 0.4491, 0.4929, 0.8255], ["O", 0.2748, 0.9631, 0.6912], ["N", 0.6783, 0.85, 0.6449], ["Ho", 0.8479, 0.4335, 0.7857], ["O", 0.8679, 0.7696, 0.8659], ["N", 0.1441, 0.1555, 0.7407], ["O", 0.5834, 0.9423, 0.9087], ["O", 0.6228, 0.6135, 0.908], ["Ho", 0.1817, 0.4985, 0.6646], ["Ho", 0.6001, 0.816, 0.7471], ["Ho", 0.6917, 0.4896, 0.7219], ["O", 0.7537, 0.3382, 0.7447], ["Ho", 0.51, 0.7162, 0.9287], ["O", 0.4176, 0.7021, 0.8656], ["Ho", 0.9581, 0.3795, 0.7228], ["Ho", 0.1929, 0.5436, 0.8695], ["Zr", 0.4321, 0.1045, 0.6678], ["Ho", 0.5622, 0.0863, 0.8075], ["Ho", 0.7648, 0.1319, 0.8863]]}, "structure_after_r2scan": {"lattice_angstrom": [[9.567, 5.524, 0.0], [-9.567, 5.524, 0.0], [0.0, 0.0, 46.883]], "sites_fractional": [["Ga", 0.9997, 0.501, 0.5998], ["Ga", 0.1691, 0.8354, 0.592], ["Ga", 0.9983, 0.9989, 0.5906], ["Ga", 0.168, 0.342, 0.5937], ["Ga", 0.3417, 0.6706, 0.6012], ["Ga", 0.3378, 0.1711, 0.6012], ["Ga", 0.5006, 0.5051, 0.6029], ["Ga", 0.6703, 0.8329, 0.6036], ["Ga", 0.5004, 0.9991, 0.6], ["Ga", 0.658, 0.3333, 0.5984], ["Ga", 0.8327, 0.6678, 0.6036], ["Ga", 0.8354, 0.1659, 0.5987], ["N", 0.1697, 0.6675, 0.5862], ["N", 0.3355, 0.0033, 0.5852], ["N", 0.1682, 0.1673, 0.5851], ["N", 0.3364, 0.5081, 0.5838], ["N", 0.5044, 0.8359, 0.5863], ["N", 0.4956, 0.3314, 0.584], ["N", 0.673, 0.6726, 0.586], ["N", 0.8318, 0.999, 0.5846], ["N", 0.6659, 0.1669, 0.586], ["N", 0.8322, 0.5009, 0.5866], ["N", 0.0006, 0.8323, 0.5843], ["N", 0.9955, 0.3357, 0.5835], ["Ga", 0.1677, 0.664, 0.5432], ["Ga", 0.3364, 0.0032, 0.543], ["Ga", 0.1694, 0.1683, 0.5424], ["Ga", 0.3366, 0.5031, 0.5431], ["Ga", 0.5013, 0.8331, 0.5445], ["Ga", 0.4998, 0.3343, 0.5435], ["Ga", 0.6674, 0.6676, 0.545], ["Ga", 0.8295, 0.9989, 0.5428], ["Ga", 0.6662, 0.1672, 0.544], ["Ga", 0.8325, 0.5004, 0.5445], ["Ga", 0.9976, 0.8304, 0.5419], ["Ga", 0.9981, 0.3336, 0.5427], ["N", 0.0, 0.5, 0.5294], ["N", 0.1667, 0.8333, 0.5294], ["N", 0.0, 0.0, 0.5294], ["N", 0.1667, 0.3333, 0.5294], ["N", 0.3333, 0.6667, 0.5294], ["N", 0.3333, 0.1667, 0.5294], ["N", 0.5, 0.5, 0.5294], ["N", 0.6667, 0.8333, 0.5294], ["N", 0.5, 0.0, 0.5294], ["N", 0.6667, 0.3333, 0.5294], ["N", 0.8333, 0.6667, 0.5294], ["N", 0.8333, 0.1667, 0.5294], ["Ga", 0.0, 0.5, 0.4877], ["Ga", 0.1667, 0.8333, 0.4877], ["Ga", 0.0, 0.0, 0.4877], ["Ga", 0.1667, 0.3333, 0.4877], ["Ga", 0.3333, 0.6667, 0.4877], ["Ga", 0.3333, 0.1667, 0.4877], ["Ga", 0.5, 0.5, 0.4877], ["Ga", 0.6667, 0.8333, 0.4877], ["Ga", 0.5, 0.0, 0.4877], ["Ga", 0.6667, 0.3333, 0.4877], ["Ga", 0.8333, 0.6667, 0.4877], ["Ga", 0.8333, 0.1667, 0.4877], ["N", 0.1667, 0.6667, 0.474], ["N", 0.3333, 1.0, 0.474], ["N", 0.1667, 0.1667, 0.474], ["N", 0.3333, 0.5, 0.474], ["N", 0.5, 0.8333, 0.474], ["N", 0.5, 0.3333, 0.474], ["N", 0.6667, 0.6667, 0.474], ["N", 0.8333, 1.0, 0.474], ["N", 0.6667, 0.1667, 0.474], ["N", 0.8333, 0.5, 0.474], ["N", 0.0, 0.8333, 0.474], ["N", 1.0, 0.3333, 0.474], ["Ga", 0.1667, 0.6667, 0.4323], ["Ga", 0.3333, 1.0, 0.4323], ["Ga", 0.1667, 0.1667, 0.4323], ["Ga", 0.3333, 0.5, 0.4323], ["Ga", 0.5, 0.8333, 0.4323], ["Ga", 0.5, 0.3333, 0.4323], ["Ga", 0.6667, 0.6667, 0.4323], ["Ga", 0.8333, 1.0, 0.4323], ["Ga", 0.6667, 0.1667, 0.4323], ["Ga", 0.8333, 0.5, 0.4323], ["Ga", 0.0, 0.8333, 0.4323], ["Ga", 1.0, 0.3333, 0.4323], ["N", 0.0, 0.5, 0.4186], ["N", 0.1667, 0.8333, 0.4186], ["N", 0.0, 0.0, 0.4186], ["N", 0.1667, 0.3333, 0.4186], ["N", 0.3333, 0.6667, 0.4186], ["N", 0.3333, 0.1667, 0.4186], ["N", 0.5, 0.5, 0.4186], ["N", 0.6667, 0.8333, 0.4186], ["N", 0.5, 0.0, 0.4186], ["N", 0.6667, 0.3333, 0.4186], ["N", 0.8333, 0.6667, 0.4186], ["N", 0.8333, 0.1667, 0.4186], ["Ga", 0.0, 0.5, 0.3769], ["Ga", 0.1667, 0.8333, 0.3769], ["Ga", 0.0, 0.0, 0.3769], ["Ga", 0.1667, 0.3333, 0.3769], ["Ga", 0.3333, 0.6667, 0.3769], ["Ga", 0.3333, 0.1667, 0.3769], ["Ga", 0.5, 0.5, 0.3769], ["Ga", 0.6667, 0.8333, 0.3769], ["Ga", 0.5, 0.0, 0.3769], ["Ga", 0.6667, 0.3333, 0.3769], ["Ga", 0.8333, 0.6667, 0.3769], ["Ga", 0.8333, 0.1667, 0.3769], ["N", 0.1667, 0.6667, 0.3632], ["N", 0.3333, 1.0, 0.3632], ["N", 0.1667, 0.1667, 0.3632], ["N", 0.3333, 0.5, 0.3632], ["N", 0.5, 0.8333, 0.3632], ["N", 0.5, 0.3333, 0.3632], ["N", 0.6667, 0.6667, 0.3632], ["N", 0.8333, 1.0, 0.3632], ["N", 0.6667, 0.1667, 0.3632], ["N", 0.8333, 0.5, 0.3632], ["N", 0.0, 0.8333, 0.3632], ["N", 1.0, 0.3333, 0.3632], ["H", 0.3333, 1.0, 0.3415], ["H", 0.1667, 0.1667, 0.3415], ["H", 0.3333, 0.5, 0.3415], ["H", 0.5, 0.8333, 0.3415], ["H", 0.6667, 0.6667, 0.3415], ["H", 0.6667, 0.1667, 0.3415], ["H", 0.8333, 0.5, 0.3415], ["H", 0.0, 0.8333, 0.3415], ["H", 1.0, 0.3333, 0.3415], ["Ga", 0.0091, 0.4958, 0.9965], ["Ga", 0.1602, 0.8331, 0.0017], ["Ga", 0.0054, 0.003, 0.0077], ["Ga", 0.152, 0.3136, 0.0026], ["Ga", 0.3386, 0.6759, 0.9987], ["Ga", 0.3504, 0.1668, 0.9979], ["Ga", 0.4845, 0.4964, 0.9946], ["Ga", 0.6746, 0.8266, 0.995], ["Ga", 0.4995, 0.9982, 0.0076], ["Ga", 0.6731, 0.3616, 0.9954], ["Ga", 0.8155, 0.6421, 0.996], ["Ga", 0.8204, 0.1714, 0.0001], ["N", 0.1695, 0.6696, 0.0129], ["N", 0.3307, 0.9953, 0.0153], ["N", 0.1803, 0.1621, 0.0157], ["N", 0.3213, 0.4964, 0.0117], ["N", 0.5119, 0.8354, 0.0137], ["N", 0.5016, 0.3422, 0.012], ["N", 0.6572, 0.6568, 0.0118], ["N", 0.8339, 0.0037, 0.0118], ["N", 0.6587, 0.1772, 0.0134], ["N", 0.8451, 0.4999, 0.0141], ["N", 0.9861, 0.8241, 0.0129], ["N", 0.9923, 0.3261, 0.0147], ["Ga", 0.1664, 0.6656, 0.0546], ["Ga", 0.3314, 0.0001, 0.0565], ["Ga", 0.1706, 0.1679, 0.0568], ["Ga", 0.3333, 0.5003, 0.0542], ["Ga", 0.5016, 0.8312, 0.0557], ["Ga", 0.5014, 0.3359, 0.054], ["Ga", 0.665, 0.6644, 0.0536], ["Ga", 0.8305, 0.9998, 0.0551], ["Ga", 0.6675, 0.1713, 0.0556], ["Ga", 0.8353, 0.4998, 0.0547], ["Ga", 0.9967, 0.8289, 0.0555], ["Ga", 0.9987, 0.3338, 0.0555], ["N", 0.0, 0.5, 0.069], ["N", 0.1667, 0.8333, 0.069], ["N", 0.0, 0.0, 0.069], ["N", 0.1667, 0.3333, 0.069], ["N", 0.3333, 0.6667, 0.069], ["N", 0.3333, 0.1667, 0.069], ["N", 0.5, 0.5, 0.069], ["N", 0.6667, 0.8333, 0.069], ["N", 0.5, 0.0, 0.069], ["N", 0.6667, 0.3333, 0.069], ["N", 0.8333, 0.6667, 0.069], ["N", 0.8333, 0.1667, 0.069], ["Ga", 0.0, 0.5, 0.1108], ["Ga", 0.1667, 0.8333, 0.1108], ["Ga", 0.0, 0.0, 0.1108], ["Ga", 0.1667, 0.3333, 0.1108], ["Ga", 0.3333, 0.6667, 0.1108], ["Ga", 0.3333, 0.1667, 0.1108], ["Ga", 0.5, 0.5, 0.1108], ["Ga", 0.6667, 0.8333, 0.1108], ["Ga", 0.5, 0.0, 0.1108], ["Ga", 0.6667, 0.3333, 0.1108], ["Ga", 0.8333, 0.6667, 0.1108], ["Ga", 0.8333, 0.1667, 0.1108], ["N", 0.1667, 0.6667, 0.1244], ["N", 0.3333, 1.0, 0.1244], ["N", 0.1667, 0.1667, 0.1244], ["N", 0.3333, 0.5, 0.1244], ["N", 0.5, 0.8333, 0.1244], ["N", 0.5, 0.3333, 0.1244], ["N", 0.6667, 0.6667, 0.1244], ["N", 0.8333, 1.0, 0.1244], ["N", 0.6667, 0.1667, 0.1244], ["N", 0.8333, 0.5, 0.1244], ["N", 0.0, 0.8333, 0.1244], ["N", 1.0, 0.3333, 0.1244], ["Ga", 0.1667, 0.6667, 0.1662], ["Ga", 0.3333, 1.0, 0.1662], ["Ga", 0.1667, 0.1667, 0.1662], ["Ga", 0.3333, 0.5, 0.1662], ["Ga", 0.5, 0.8333, 0.1662], ["Ga", 0.5, 0.3333, 0.1662], ["Ga", 0.6667, 0.6667, 0.1662], ["Ga", 0.8333, 1.0, 0.1662], ["Ga", 0.6667, 0.1667, 0.1662], ["Ga", 0.8333, 0.5, 0.1662], ["Ga", 0.0, 0.8333, 0.1662], ["Ga", 1.0, 0.3333, 0.1662], ["N", 0.0, 0.5, 0.1798], ["N", 0.1667, 0.8333, 0.1798], ["N", 0.0, 0.0, 0.1798], ["N", 0.1667, 0.3333, 0.1798], ["N", 0.3333, 0.6667, 0.1798], ["N", 0.3333, 0.1667, 0.1798], ["N", 0.5, 0.5, 0.1798], ["N", 0.6667, 0.8333, 0.1798], ["N", 0.5, 0.0, 0.1798], ["N", 0.6667, 0.3333, 0.1798], ["N", 0.8333, 0.6667, 0.1798], ["N", 0.8333, 0.1667, 0.1798], ["Ga", 0.0, 0.5, 0.2216], ["Ga", 0.1667, 0.8333, 0.2216], ["Ga", 0.0, 0.0, 0.2216], ["Ga", 0.1667, 0.3333, 0.2216], ["Ga", 0.3333, 0.6667, 0.2216], ["Ga", 0.3333, 0.1667, 0.2216], ["Ga", 0.5, 0.5, 0.2216], ["Ga", 0.6667, 0.8333, 0.2216], ["Ga", 0.5, 0.0, 0.2216], ["Ga", 0.6667, 0.3333, 0.2216], ["Ga", 0.8333, 0.6667, 0.2216], ["Ga", 0.8333, 0.1667, 0.2216], ["N", 0.1667, 0.6667, 0.2352], ["N", 0.3333, 1.0, 0.2352], ["N", 0.1667, 0.1667, 0.2352], ["N", 0.3333, 0.5, 0.2352], ["N", 0.5, 0.8333, 0.2352], ["N", 0.5, 0.3333, 0.2352], ["N", 0.6667, 0.6667, 0.2352], ["N", 0.8333, 1.0, 0.2352], ["N", 0.6667, 0.1667, 0.2352], ["N", 0.8333, 0.5, 0.2352], ["N", 0.0, 0.8333, 0.2352], ["N", 1.0, 0.3333, 0.2352], ["H", 0.3333, 1.0, 0.257], ["H", 0.1667, 0.1667, 0.257], ["H", 0.3333, 0.5, 0.257], ["H", 0.5, 0.8333, 0.257], ["H", 0.6667, 0.6667, 0.257], ["H", 0.6667, 0.1667, 0.257], ["H", 0.8333, 0.5, 0.257], ["H", 0.0, 0.8333, 0.257], ["H", 1.0, 0.3333, 0.257], ["O", 0.4702, 0.9824, 0.6392], ["N", 0.9338, 0.7405, 0.7128], ["O", 0.699, 0.7798, 0.8262], ["O", 0.1531, 0.3433, 0.6316], ["O", 0.7534, 0.1375, 0.9617], ["N", 0.2981, 0.9331, 0.9108], ["Ho", 0.8083, 0.3191, 0.657], ["Ho", 0.864, 0.4242, 0.9287], ["N", 0.0719, 0.1306, 0.8047], ["Ho", 0.8321, 0.0764, 0.6816], ["O", 0.8442, 0.1536, 0.7265], ["N", 0.7163, 0.8184, 0.9557], ["Ho", 0.1837, 0.3815, 0.9382], ["O", 0.1393, 0.0201, 0.8603], ["N", 0.7379, 0.5074, 0.961], ["N", 0.4395, 0.212, 0.8122], ["O", 0.6369, 0.0092, 0.7701], ["Ho", 0.8857, 0.049, 0.9484], ["O", 0.9988, 0.3045, 0.6823], ["Ho", 0.57, 0.4393, 0.7911], ["Ho", 0.9348, 0.9261, 0.8298], ["O", 0.9003, 0.0862, 0.8565], ["O", 0.7298, 0.5006, 0.8284], ["Ho", 0.5049, 0.3708, 0.9237], ["Ho", 0.1888, 0.7508, 0.8122], ["Ho", 0.4239, 0.8976, 0.8719], ["O", 0.1768, 0.3309, 0.8609], ["Ho", 0.012, 0.2676, 0.8252], ["N", 0.8761, 0.7048, 0.6423], ["N", 0.4047, 0.1531, 0.96], ["Ho", 0.1057, 0.9656, 0.7107], ["O", 0.3818, 0.7495, 0.9614], ["O", 0.1851, 0.906, 0.7515], ["Zr", 0.2074, 0.5182, 0.7739], ["O", 0.6374, 0.264, 0.9182], ["O", 0.1498, 0.6129, 0.6977], ["O", 0.348, 0.6774, 0.6413], ["O", 0.305, 0.3766, 0.6793], ["O", 0.6919, 0.8638, 0.7009], ["Ho", 0.9982, 0.6554, 0.6744], ["Ho", 0.6553, 0.612, 0.8577], ["Ho", 0.9697, 0.1212, 0.7608], ["O", 0.6399, 0.5808, 0.6875], ["Zr", 0.2266, 0.0306, 0.9362], ["O", 0.1487, 0.8553, 0.9631], ["Ho", 0.5433, 0.0732, 0.9391], ["O", 0.0076, 0.9555, 0.9225], ["Ho", 0.3453, 0.2804, 0.8444], ["O", 0.2045, 0.5453, 0.8194], ["N", 0.0531, 0.4828, 0.9578], ["O", 0.0793, 0.2069, 0.9686], ["O", 0.9783, 0.648, 0.9161], ["O", 0.4719, 0.8775, 0.7206], ["Ho", 0.1533, 0.1911, 0.6563], ["Ho", 0.078, 0.1349, 0.8871], ["O", 0.6321, 0.322, 0.6385], ["Ho", 0.0765, 0.8195, 0.8816], ["Ho", 0.6357, 0.1278, 0.7321], ["O", 0.7899, 0.2706, 0.8189], ["Ho", 0.5141, 0.8478, 0.6683], ["O", 0.0633, 0.85, 0.806], ["Zr", 0.7823, 0.7744, 0.6711], ["O", 0.5223, 0.4702, 0.7475], ["N", 0.3301, 0.1656, 0.642], ["O", 0.1856, 0.7295, 0.8596], ["O", 0.5213, 0.3694, 0.8747], ["Ho", 0.6874, 0.3294, 0.8561], ["O", 0.8413, 0.8913, 0.7623], ["Ho", 0.8177, 0.7144, 0.9287], ["O", 0.0059, 0.3343, 0.7792], ["Ho", 0.2356, 0.0806, 0.7809], ["O", 0.4186, 0.4808, 0.9559], ["N", 0.4863, 0.2021, 0.7823], ["O", 0.9829, 0.0011, 0.677], ["Ho", 0.3332, 0.3475, 0.7244], ["N", 0.1026, 0.6208, 0.7686], ["O", 0.8408, 0.1613, 0.6374], ["Ho", 0.4849, 0.71, 0.8178], ["O", 0.2019, 0.4399, 0.735], ["O", 0.5944, 0.096, 0.8579], ["O", 0.8623, 0.3562, 0.8825], ["O", 0.41, 0.8749, 0.8211], ["O", 0.7831, 0.5642, 0.7697], ["Ho", 0.9485, 0.7699, 0.7627], ["O", 0.6404, 0.1141, 0.6837], ["Ho", 0.2538, 0.7811, 0.7285], ["Ho", 0.1857, 0.7019, 0.9384], ["O", 0.0069, 0.5048, 0.6398], ["O", 0.2683, 0.5791, 0.9132], ["O", 0.9597, 0.2022, 0.9149], ["O", 0.8507, 0.456, 0.6931], ["O", 0.4207, 0.6761, 0.7727], ["Ho", 0.5101, 0.4113, 0.6602], ["O", 0.491, 0.2656, 0.6971], ["O", 0.2645, 0.2358, 0.9165], ["O", 0.4585, 0.4953, 0.8251], ["O", 0.2685, 0.9367, 0.6905], ["N", 0.6826, 0.8478, 0.6437], ["Ho", 0.8684, 0.4327, 0.7852], ["O", 0.866, 0.7658, 0.8722], ["N", 0.1647, 0.145, 0.7413], ["O", 0.5877, 0.9427, 0.9084], ["O", 0.6161, 0.6058, 0.9082], ["Ho", 0.1895, 0.4935, 0.664], ["Ho", 0.6174, 0.8286, 0.7461], ["Ho", 0.7167, 0.5033, 0.723], ["O", 0.7754, 0.3449, 0.7451], ["Ho", 0.5107, 0.714, 0.928], ["O", 0.4433, 0.7072, 0.8652], ["Ho", 0.981, 0.394, 0.7214], ["Ho", 0.2281, 0.5506, 0.867], ["Zr", 0.4323, 0.0977, 0.6689], ["Ho", 0.5752, 0.089, 0.807], ["Ho", 0.774, 0.1288, 0.8844]]}, "definitions": "The barrier for holes is the channel's valence edge less the insulator's, and that for electrons is the insulator's conduction edge less the channel's. By our own rule, the glass's valence edge passes over one filled level for every 20 anions, which in oxides usually puts it 0.2 to 0.7 eV under the highest, and with nitrogen can put it further. Its conduction edge passes over up to as many empty levels that are spread over fewer than ten atoms.", "run_times": ["r²SCAN and HSE06 on the channel's crystal in our DFT code (4 atoms): 11 s on 16 vCPUs (Intel Xeon).", "melt, quench and vibrations of the glass with PET-MAD, 6 runs (99 atoms): 1,332 to 1,578 s each on 4 vCPUs (AMD EPYC).", "r²SCAN relaxation of the glass in our DFT code, 6 runs (99 atoms): 191 to 826 s each on 16 vCPUs (Intel Xeon).", "levels of the glass in our DFT code, once with HSE06 and twice with dielectric-dependent PBE0, 6 runs (99 atoms): 366 to 598 s each on 16 vCPUs (Intel Xeon).", "melt and quench of the insulator on the channel with PET-MAD, 10 runs (282 atoms): 505 to 1,393 s each on 16 vCPUs (AMD EPYC, Intel Xeon).", "r²SCAN relaxation of the stack in our DFT code, 10 runs (372 atoms): 559 to 1,793 s each on 16 vCPUs (Intel Xeon)."]}